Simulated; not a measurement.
{"formula": "EuNi12B6", "space_group": "R-3m", "property": "magnetic ground state among collinear orders", "method": {"name": "r²SCAN", "program": "dft", "known_error": "On compounds whose moments are Eu's in our tests, it told rightly whether a magnet has a net moment or is an antiferromagnet in 40 of 65, gave a net moment to 25 of the 51 antiferromagnets, and gave moments to all 6 that have no magnetic order. Its competing phases and elements may have used any of our builds. Put on one zero, their energies agreed within 0.13 meV per atom in nine of ten, but about one magnetic run in fifty ended in another state."}, "notes": ["The moments are spins alone, and a site's is that within a sphere whose radius is about 0.4 of its atom's shortest bond.", "r²SCAN puts Eu's filled 4f levels too high, which narrows the gap of a compound of divalent Eu or closes it, and its volume can be 5% too small. It also binds trivalent Eu too weakly, by about 0.6 eV for each Eu atom beyond its usual error, in our test against measurement.", "r²SCAN can choose the wrong magnetic order in a metal."], "caution": "Some of these results are doubtful; see the notes after them.", "values": {"magnetic_order": "antiferromagnetic", "kind_of_order_is_decided_in_this_method": false, "net_moment_μB_per_formula_unit": 0.0, "site_moments_μB": {"Eu": [6.67, -6.67]}, "list_of_orders": [{"order": "the ground state's order (spins opposed in all of the Eu–Eu pairs at 5.99 Å)", "energy_meV_per_magnetic_atom": -3.1}, {"order": "spins opposed in 2/3 of the Eu–Eu pairs at 5.99 Å", "energy_meV_per_magnetic_atom": -2.0}, {"order": "spins opposed in half of the Eu–Eu pairs at 5.99 Å", "energy_meV_per_magnetic_atom": -0.7}, {"order": "spins opposed in 1/3 of the Eu–Eu pairs at 5.99 Å", "energy_meV_per_magnetic_atom": -0.2}, {"order": "parallel spins", "energy_meV_per_magnetic_atom": 0}]}, "structure": {"cell": {"a": 9.476, "c": 7.351}, "sites": [["Eu", "3a", 0, 0, 0], ["Ni", "18g", 0.3684, 0, 0.5], ["Ni", "18h", 0.0902, 0.9098, 0.3685], ["B", "18h", 0.1428, 0.8572, 0.624]], "relaxed_in": "r²SCAN", "starting_structure": "a measured one from the Crystallography Open Database"}, "ground_state": {"method": "r²SCAN", "program": "dft", "energy_above_hull_meV_per_atom": 0}, "notes_on_the_results": {"notes": ["By their coarse meshes of k-points, the list's energies can be several meV off.", "Learned potentials relaxed some other structures of this formula and put them higher, and DFT didn't calculate them, so one may still be lower.", "The magnetic order is undecided, since the lowest states are too close to rank with confidence. One of them has a net moment of 6.8 μB per formula unit, and the values are for another. Spins are opposed in all of the Eu–Eu pairs at 5.99 Å and in 1/4 at 7.35 Å. The spins form alternating (001) layers, 2.5 Å apart.", "This is the lowest state found from five collinear starts. The list's distances and energies, per Eu, are from rougher runs with fewer k-points, on the structure relaxed from parallel spins. With the full k-points, and relaxed only where that promised a gain, this state lies 3.3 meV per Eu below parallel spins. Relaxing this order promised next to no gain, so its structure is the one to which the parallel start relaxed."]}}